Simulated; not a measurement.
{"series": "XPS shifts: split H₂ molecules in amorphous In–Zn oxide (In:Zn = 2:1)", "what_changes": "the site", "about": "These values are gathered from the members' own records, and the series may have further members that aren't given here. A pair of members is compared in the methods that have both. The methods disagree on it if two put it in opposite orders, each by more than any stated margin, and it's otherwise too close to tell if one is within that margin. Signs are counted likewise. A percentage is null where the mean size is within the margin. Agreement between methods doesn't show that they're right.", "quantities": [{"quantity": "the change from the perfect film in the mean initial-state shift of the O other than a hydroxyl's within 4 Å of the defect at charge 0, in eV", "methods_and_checks": ["Plane-wave PAW DFT in VASP 6.6.1, with the potentials In_d, Ga_d_GW, Zn, O and H, at 450 eV, in a periodic amorphous cell of about 72 metal atoms, made self-consistent at the one k-point (¼, ¼, ¼). Each run begins with a rough one in PBEsol, which in a charged cell gives a BRMIX warning, as it starts from neutral atoms. Every run is a single point at a structure that r²SCAN relaxed in our DFT code, in a cell that a learned potential had quenched. A defect's structure is a minimum from a search about one site. It needn't be the lowest there, nor its charge the stable one. The cell has one defect for about 100 O, and a uniform background cancels any charge. Its O are matched to the perfect film's by the least movement, which also names any vacant site, and a distance from the defect is from the nearest of that site and its H. r²SCAN and LAK are meta-GGAs, and HSE06 is a screened hybrid. A shift is a core electron's binding energy, as XPS sees it, less its element's mean in the perfect cell. An initial-state shift has no hole, and is that of the depth of r²SCAN's 1s level, for the metals too. A shift with the hole comes from the cost in total energy of taking an electron from one atom's O 1s, In 3d, Ga 2p or Zn 2p shell and out of the cell, while the valence electrons relax, without spin, and the atoms and the other core electrons are held. That cost less the 1s level's depth is set against its mean over eight O, or two atoms of that metal, drawn at random from the perfect cell, and the difference is added to the initial-state shift. A defect's cell is aligned with the perfect one on the levels of the half of the atoms that lie furthest from the defect. The atoms described are any hydroxyl's O, the nearest metal to any H on metal and, where electrons are trapped, the nearby metal or pair of metals whose spheres gain most s electrons in r²SCAN. Beside an H, those must also match the metals that hold the electrons in our DFT code. If that leaves no O or no metal, the most changed one is added, which is that within 4 Å whose 1s level the defect moves most, up or down. In, Ga and Zn count as bonded to O within 2.65, 2.35 and 2.5 Å, and to H within 2.45, 2.2 and 2.25, and H to O within 1.3. An initial-state shift can have the wrong sign beside a defect: in our first 450 or so defects, r²SCAN's hole added 0.4 to 1.0 eV at a hydroxyl, and took 0.3 to 1.0 eV from a metal with trapped electrons, 0.2 ± 0.1 from a hydride's metal and 0.1 ± 0.2 from an O beside a vacancy. Beside a charged defect that was alone, with no free carriers, the shifts would be roughly 0.2 eV higher for each positive charge and lower for each negative one, which can be 100% of them, and that isn't added. The few drawn atoms leave the zero of the shifts with a hole unsure by about 0.04 eV, or 8% of a shift of 0.5 eV. In five defects' cells, a cutoff of 600 eV or four k-points moved r²SCAN's shifts by at most 0.01 eV, or 2% of their mean size. Between gases, such shifts were within about 5% of those of PySCF with all electrons, though each metal had only two or three gases. No larger cell was tried, and no second code has repeated a film. Against hydroxyls' measured O 1s shifts in eight crystalline hydroxides and oxyhydroxides, r²SCAN's were 14% (0.16 eV) off on average, mostly too small, which passes our bar of 25%. LAK's and HSE06's were 12% off. In amorphous InGaZnO₄, ZnGa₂O₄ and ZnAl₂O₄, seven separations of O 1s from a metal's line, less the same in that metal's own oxide, were 92% (0.23 eV) off in r²SCAN, which misses that bar, though the sources themselves scatter by 0.1 to 0.3 eV. The shifts of metal–metal bonds in GaSe and InSe had the right sign and were 33% too small, but are too few for a test. No shift at a vacancy or a hydride was checked."], "members": [{"member": "cell 1, site 114", "r²SCAN": 0.05}, {"member": "cell 2, site 106", "r²SCAN": 0.03}, {"member": "cell 3, site 95", "r²SCAN": -0.03}, {"member": "cell 5, site 146", "r²SCAN": -0.03}]}, {"quantity": "the change from the perfect film in the number of the cell's O other than a hydroxyl's with an initial-state shift of over +0.8 eV at charge 0", "methods_and_checks": ["Plane-wave PAW DFT in VASP 6.6.1, with the potentials In_d, Ga_d_GW, Zn, O and H, at 450 eV, in a periodic amorphous cell of about 72 metal atoms, made self-consistent at the one k-point (¼, ¼, ¼). Each run begins with a rough one in PBEsol, which in a charged cell gives a BRMIX warning, as it starts from neutral atoms. Every run is a single point at a structure that r²SCAN relaxed in our DFT code, in a cell that a learned potential had quenched. A defect's structure is a minimum from a search about one site. It needn't be the lowest there, nor its charge the stable one. The cell has one defect for about 100 O, and a uniform background cancels any charge. Its O are matched to the perfect film's by the least movement, which also names any vacant site, and a distance from the defect is from the nearest of that site and its H. r²SCAN and LAK are meta-GGAs, and HSE06 is a screened hybrid. A shift is a core electron's binding energy, as XPS sees it, less its element's mean in the perfect cell. An initial-state shift has no hole, and is that of the depth of r²SCAN's 1s level, for the metals too. A shift with the hole comes from the cost in total energy of taking an electron from one atom's O 1s, In 3d, Ga 2p or Zn 2p shell and out of the cell, while the valence electrons relax, without spin, and the atoms and the other core electrons are held. That cost less the 1s level's depth is set against its mean over eight O, or two atoms of that metal, drawn at random from the perfect cell, and the difference is added to the initial-state shift. A defect's cell is aligned with the perfect one on the levels of the half of the atoms that lie furthest from the defect. The atoms described are any hydroxyl's O, the nearest metal to any H on metal and, where electrons are trapped, the nearby metal or pair of metals whose spheres gain most s electrons in r²SCAN. Beside an H, those must also match the metals that hold the electrons in our DFT code. If that leaves no O or no metal, the most changed one is added, which is that within 4 Å whose 1s level the defect moves most, up or down. In, Ga and Zn count as bonded to O within 2.65, 2.35 and 2.5 Å, and to H within 2.45, 2.2 and 2.25, and H to O within 1.3. An initial-state shift can have the wrong sign beside a defect: in our first 450 or so defects, r²SCAN's hole added 0.4 to 1.0 eV at a hydroxyl, and took 0.3 to 1.0 eV from a metal with trapped electrons, 0.2 ± 0.1 from a hydride's metal and 0.1 ± 0.2 from an O beside a vacancy. Beside a charged defect that was alone, with no free carriers, the shifts would be roughly 0.2 eV higher for each positive charge and lower for each negative one, which can be 100% of them, and that isn't added. The few drawn atoms leave the zero of the shifts with a hole unsure by about 0.04 eV, or 8% of a shift of 0.5 eV. In five defects' cells, a cutoff of 600 eV or four k-points moved r²SCAN's shifts by at most 0.01 eV, or 2% of their mean size. Between gases, such shifts were within about 5% of those of PySCF with all electrons, though each metal had only two or three gases. No larger cell was tried, and no second code has repeated a film. Against hydroxyls' measured O 1s shifts in eight crystalline hydroxides and oxyhydroxides, r²SCAN's were 14% (0.16 eV) off on average, mostly too small, which passes our bar of 25%. LAK's and HSE06's were 12% off. In amorphous InGaZnO₄, ZnGa₂O₄ and ZnAl₂O₄, seven separations of O 1s from a metal's line, less the same in that metal's own oxide, were 92% (0.23 eV) off in r²SCAN, which misses that bar, though the sources themselves scatter by 0.1 to 0.3 eV. The shifts of metal–metal bonds in GaSe and InSe had the right sign and were 33% too small, but are too few for a test. No shift at a vacancy or a hydride was checked."], "members": [{"member": "cell 1, site 114", "r²SCAN": 1.0}, {"member": "cell 2, site 106", "r²SCAN": 0.0}, {"member": "cell 3, site 95", "r²SCAN": 1.0}, {"member": "cell 5, site 146", "r²SCAN": 0.0}]}, {"quantity": "the O 1s shift of a hydroxyl's O at charge 0, with the hole, in eV", "methods_and_checks": ["Plane-wave PAW DFT in VASP 6.6.1, with the potentials In_d, Ga_d_GW, Zn, O and H, at 450 eV, in a periodic amorphous cell of about 72 metal atoms, made self-consistent at the one k-point (¼, ¼, ¼). Each run begins with a rough one in PBEsol, which in a charged cell gives a BRMIX warning, as it starts from neutral atoms. Every run is a single point at a structure that r²SCAN relaxed in our DFT code, in a cell that a learned potential had quenched. A defect's structure is a minimum from a search about one site. It needn't be the lowest there, nor its charge the stable one. The cell has one defect for about 100 O, and a uniform background cancels any charge. Its O are matched to the perfect film's by the least movement, which also names any vacant site, and a distance from the defect is from the nearest of that site and its H. r²SCAN and LAK are meta-GGAs, and HSE06 is a screened hybrid. A shift is a core electron's binding energy, as XPS sees it, less its element's mean in the perfect cell. An initial-state shift has no hole, and is that of the depth of r²SCAN's 1s level, for the metals too. A shift with the hole comes from the cost in total energy of taking an electron from one atom's O 1s, In 3d, Ga 2p or Zn 2p shell and out of the cell, while the valence electrons relax, without spin, and the atoms and the other core electrons are held. That cost less the 1s level's depth is set against its mean over eight O, or two atoms of that metal, drawn at random from the perfect cell, and the difference is added to the initial-state shift. A defect's cell is aligned with the perfect one on the levels of the half of the atoms that lie furthest from the defect. The atoms described are any hydroxyl's O, the nearest metal to any H on metal and, where electrons are trapped, the nearby metal or pair of metals whose spheres gain most s electrons in r²SCAN. Beside an H, those must also match the metals that hold the electrons in our DFT code. If that leaves no O or no metal, the most changed one is added, which is that within 4 Å whose 1s level the defect moves most, up or down. In, Ga and Zn count as bonded to O within 2.65, 2.35 and 2.5 Å, and to H within 2.45, 2.2 and 2.25, and H to O within 1.3. An initial-state shift can have the wrong sign beside a defect: in our first 450 or so defects, r²SCAN's hole added 0.4 to 1.0 eV at a hydroxyl, and took 0.3 to 1.0 eV from a metal with trapped electrons, 0.2 ± 0.1 from a hydride's metal and 0.1 ± 0.2 from an O beside a vacancy. Beside a charged defect that was alone, with no free carriers, the shifts would be roughly 0.2 eV higher for each positive charge and lower for each negative one, which can be 100% of them, and that isn't added. The few drawn atoms leave the zero of the shifts with a hole unsure by about 0.04 eV, or 8% of a shift of 0.5 eV. In five defects' cells, a cutoff of 600 eV or four k-points moved r²SCAN's shifts by at most 0.01 eV, or 2% of their mean size. Between gases, such shifts were within about 5% of those of PySCF with all electrons, though each metal had only two or three gases. No larger cell was tried, and no second code has repeated a film. Against hydroxyls' measured O 1s shifts in eight crystalline hydroxides and oxyhydroxides, r²SCAN's were 14% (0.16 eV) off on average, mostly too small, which passes our bar of 25%. LAK's and HSE06's were 12% off. In amorphous InGaZnO₄, ZnGa₂O₄ and ZnAl₂O₄, seven separations of O 1s from a metal's line, less the same in that metal's own oxide, were 92% (0.23 eV) off in r²SCAN, which misses that bar, though the sources themselves scatter by 0.1 to 0.3 eV. The shifts of metal–metal bonds in GaSe and InSe had the right sign and were 33% too small, but are too few for a test. No shift at a vacancy or a hydride was checked."], "members": [{"member": "cell 1, site 114, O 167 (In3)", "r²SCAN": 1.61, "LAK": 1.77, "HSE06": 1.64}, {"member": "cell 2, site 106, O 106 (In2Zn)", "r²SCAN": 1.99, "LAK": 2.09, "HSE06": 2.04}, {"member": "cell 3, site 95, O 95 (In2)", "r²SCAN": 1.17, "LAK": 1.32, "HSE06": 1.19}, {"member": "cell 5, site 146, O 146 (In2Zn)", "r²SCAN": 1.72, "LAK": 1.86, "HSE06": 1.72}], "agreement": {"margin": 0.05, "all methods": {"on_each_member's_sign": {"agree": 4, "disagree": 0}, "on_each_pair's_order": {"agree": 6, "disagree": 0}}, "LAK against r²SCAN": {"on_each_member's_sign": {"agree": 4, "disagree": 0}, "on_each_pair's_order": {"agree": 6, "disagree": 0}, "mean_difference": 0.138, "mean_absolute_difference_as_percent_of_the_mean_size": 8.5, "mean_absolute_difference_in_changes_between_members_as_percent_of_their_mean_size": 7.4}, "HSE06 against r²SCAN": {"on_each_member's_sign": {"agree": 4, "disagree": 0}, "on_each_pair's_order": {"agree": 6, "disagree": 0}, "mean_difference": 0.025, "mean_absolute_difference_as_percent_of_the_mean_size": 1.5, "mean_absolute_difference_in_changes_between_members_as_percent_of_their_mean_size": 6.2}}}, {"quantity": "the Zn 2p shift of the nearest metal to an H on metal at charge 0, with the hole, in eV", "methods_and_checks": ["Plane-wave PAW DFT in VASP 6.6.1, with the potentials In_d, Ga_d_GW, Zn, O and H, at 450 eV, in a periodic amorphous cell of about 72 metal atoms, made self-consistent at the one k-point (¼, ¼, ¼). Each run begins with a rough one in PBEsol, which in a charged cell gives a BRMIX warning, as it starts from neutral atoms. Every run is a single point at a structure that r²SCAN relaxed in our DFT code, in a cell that a learned potential had quenched. A defect's structure is a minimum from a search about one site. It needn't be the lowest there, nor its charge the stable one. The cell has one defect for about 100 O, and a uniform background cancels any charge. Its O are matched to the perfect film's by the least movement, which also names any vacant site, and a distance from the defect is from the nearest of that site and its H. r²SCAN and LAK are meta-GGAs, and HSE06 is a screened hybrid. A shift is a core electron's binding energy, as XPS sees it, less its element's mean in the perfect cell. An initial-state shift has no hole, and is that of the depth of r²SCAN's 1s level, for the metals too. A shift with the hole comes from the cost in total energy of taking an electron from one atom's O 1s, In 3d, Ga 2p or Zn 2p shell and out of the cell, while the valence electrons relax, without spin, and the atoms and the other core electrons are held. That cost less the 1s level's depth is set against its mean over eight O, or two atoms of that metal, drawn at random from the perfect cell, and the difference is added to the initial-state shift. A defect's cell is aligned with the perfect one on the levels of the half of the atoms that lie furthest from the defect. The atoms described are any hydroxyl's O, the nearest metal to any H on metal and, where electrons are trapped, the nearby metal or pair of metals whose spheres gain most s electrons in r²SCAN. Beside an H, those must also match the metals that hold the electrons in our DFT code. If that leaves no O or no metal, the most changed one is added, which is that within 4 Å whose 1s level the defect moves most, up or down. In, Ga and Zn count as bonded to O within 2.65, 2.35 and 2.5 Å, and to H within 2.45, 2.2 and 2.25, and H to O within 1.3. An initial-state shift can have the wrong sign beside a defect: in our first 450 or so defects, r²SCAN's hole added 0.4 to 1.0 eV at a hydroxyl, and took 0.3 to 1.0 eV from a metal with trapped electrons, 0.2 ± 0.1 from a hydride's metal and 0.1 ± 0.2 from an O beside a vacancy. Beside a charged defect that was alone, with no free carriers, the shifts would be roughly 0.2 eV higher for each positive charge and lower for each negative one, which can be 100% of them, and that isn't added. The few drawn atoms leave the zero of the shifts with a hole unsure by about 0.04 eV, or 8% of a shift of 0.5 eV. In five defects' cells, a cutoff of 600 eV or four k-points moved r²SCAN's shifts by at most 0.01 eV, or 2% of their mean size. Between gases, such shifts were within about 5% of those of PySCF with all electrons, though each metal had only two or three gases. No larger cell was tried, and no second code has repeated a film. Against hydroxyls' measured O 1s shifts in eight crystalline hydroxides and oxyhydroxides, r²SCAN's were 14% (0.16 eV) off on average, mostly too small, which passes our bar of 25%. LAK's and HSE06's were 12% off. In amorphous InGaZnO₄, ZnGa₂O₄ and ZnAl₂O₄, seven separations of O 1s from a metal's line, less the same in that metal's own oxide, were 92% (0.23 eV) off in r²SCAN, which misses that bar, though the sources themselves scatter by 0.1 to 0.3 eV. The shifts of metal–metal bonds in GaSe and InSe had the right sign and were 33% too small, but are too few for a test. No shift at a vacancy or a hydride was checked."], "members": [{"member": "cell 1, site 114, Zn 67 (3 O and 1 H)", "r²SCAN": 0.12, "LAK": 0.09, "HSE06": 0.12}, {"member": "cell 2, site 106, Zn 68 (4 O and 1 H)", "r²SCAN": 0.11, "LAK": 0.14, "HSE06": 0.1}, {"member": "cell 3, site 95, Zn 53 (3 O and 1 H)", "r²SCAN": 0.45, "LAK": 0.43, "HSE06": 0.44}, {"member": "cell 5, site 146, Zn 51 (4 O and 1 H)", "r²SCAN": 0.06, "LAK": 0.05, "HSE06": 0.02}], "agreement": {"margin": 0.05, "all methods": {"on_each_member's_sign": {"agree": 3, "disagree": 0, "too_close_to_tell": 1}, "on_each_pair's_order": {"agree": 3, "disagree": 0, "too_close_to_tell": 3}}, "LAK against r²SCAN": {"on_each_member's_sign": {"agree": 3, "disagree": 0, "too_close_to_tell": 1}, "on_each_pair's_order": {"agree": 3, "disagree": 0, "too_close_to_tell": 3}, "mean_difference": -0.0075, "mean_absolute_difference_as_percent_of_the_mean_size": 12.2, "mean_absolute_difference_in_changes_between_members_as_percent_of_their_mean_size": 16.1}, "HSE06 against r²SCAN": {"on_each_member's_sign": {"agree": 3, "disagree": 0, "too_close_to_tell": 1}, "on_each_pair's_order": {"agree": 4, "disagree": 0, "too_close_to_tell": 2}, "mean_difference": -0.015, "mean_absolute_difference_as_percent_of_the_mean_size": 8.1, "mean_absolute_difference_in_changes_between_members_as_percent_of_their_mean_size": 10.2}}}]}